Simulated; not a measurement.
{"formula": "Ir2TiGe", "space_group": "I4/mmm", "property": "plasma frequency and Fermi velocity", "method": {"name": "r²SCAN", "program": "The DFT code and BoltzTraP2 26.3.1", "known_error": "In our tests on 28 metals, its plasma frequencies missed the measured ones by 13% in the median and were mostly too high, most of all in the magnets Fe and FeSn, at 1.7 and 2.6 times the measured."}, "notes": ["BoltzTraP2 interpolated the bands from 2041 irreducible k-points. The sums over the Fermi surface are at 300 K, without spin–orbit coupling. The plasma frequency is Drude's, unscreened. All electrons are taken to have one mean free path λ, which isn't calculated. Correlations that make electrons heavier are left out."], "structure": {"cell": {"a": 3.975, "c": 7.283}, "sites": [["Ir", "4d", 0, 0.5, 0.25], ["Ti", "2a", 0, 0, 0], ["Ge", "2b", 0, 0, 0.5]], "relaxed_in": "r²SCAN", "starting_structure": "a calculated one from the Alexandria database"}, "values": {"plasma_frequency_eV": 3.13, "rms_fermi_velocity_1e5_m_per_s": 6.24, "resistivity_times_mean_free_path_1e-16_ohm_m2": 34.6, "lowest_plasma_frequency_eV": 2.19, "highest_plasma_frequency_eV": 4.45, "resistivity_times_mean_free_path_along_best_axis_1e-16_ohm_m2": 18.2, "resistivity_times_mean_free_path_along_worst_axis_1e-16_ohm_m2": 63.4}, "ground_state": {"method": "r²SCAN", "program": "dft", "energy_above_hull_meV_per_atom": 50, "magnetic_order": "none"}, "notes_on_the_results": {"notes": ["The plasma frequency is 2.19 eV in the ab plane and 4.45 along c, with a root mean square of 3.13. On their own k-mesh, these sums have 0.14 states per eV and atom at the Fermi level.", "The resistivity times λ is 63.4 × 10⁻¹⁶ Ω m² in the ab plane and 18.2 along c, with a harmonic mean of 34.6."]}, "run_times": {"this_property": ["r²SCAN single point with band energies, 6 runs (4 atoms, 800 k-points): from 10 s (bands at 163 k-points) to 15 s (bands at 851 k-points) on 4 vCPUs (AMD EPYC), summing to 73 s.", "r²SCAN single point with band energies (4 atoms, 800 k-points, bands at 2,041 k-points): 10 s on 16 vCPUs (AMD EPYC).", "BoltzTraP2, band interpolation and Boltzmann transport, 4 runs (4 atoms, 5 bands): from 10 s (163 irreducible k-points) to 43 s (2,041 irreducible k-points) on 4 vCPUs (AMD EPYC), summing to 77 s.", "Together these used 13 vCPU-minutes."]}}